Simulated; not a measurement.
{"formula": "Y3Ag4AsS8", "space_group": "R-3m", "property": "elastic stiffness", "method": {"name": "r²SCAN, from the stresses under strains of about 1% with the atoms relaxed, at 0 K", "program": "dft", "known_error": "In our tests of r²SCAN on semiconductors and insulators without moments, the bulk modulus was typically 6% from the measured one (167 crystals), and the shear modulus 4%, mostly too high (57)."}, "notes": ["The constants are the independent ones, in Voigt's notation, with x along a and y in the plane of a and b.", "The first three moduli are a polycrystal's, as Hill's means of Reuss's and Voigt's bounds, and they give the sound speeds and the Debye temperature. The hydrostatic bulk modulus is a single crystal's, in the limit of zero pressure. The minimum conductivity is Cahill's estimate of what vibrations alone would carry in the same solid fully disordered, at high temperature, and isn't the crystal's.", "An elastically stable crystal can still have unstable vibrations.", "The remaining notes are on the crystal's structure and ground state.", "r²SCAN puts Cu's and Ag's filled d levels too high, so such a compound's gap is typically 0.6 to 1.1 eV too narrow, and can close."], "caution": "Some of these results are doubtful; see the notes after them.", "values": {"bulk_modulus_GPa": 71.4, "shear_modulus_GPa": 17.2, "young_modulus_GPa": 47.8, "poisson_ratio": 0.39, "elastically_stable": true, "elastic_constants_GPa": {"C11": 131, "C12": 56.2, "C13": 50.7, "C33": 83.6, "C44": 6.3, "C14": 2.5}, "density_g_per_cm3": 5.12, "hydrostatic_bulk_modulus_GPa": 69.3, "bulk_modulus_bounds_GPa": [69.3, 73.5], "shear_modulus_bounds_GPa": [11.8, 22.6], "universal_anisotropy_index": 4.6, "bulk_over_shear_modulus": 4.15, "young_moduli_along_x_y_z_GPa": [92.5, 92.5, 56.2], "linear_compressibilities_along_x_y_z_per_TPa": [3.12, 3.12, 8.17], "longitudinal_sound_speed_km_per_s": 4.29, "transverse_sound_speed_km_per_s": 1.83, "mean_sound_speed_km_per_s": 2.07, "debye_temperature_K": 224, "minimum_lattice_thermal_conductivity_W_per_m_K": 0.58}, "structure": {"cell": {"a": 7.889, "c": 18.601}, "sites": [["Ag", "3a", 0, 0, 0], ["Ag", "9e", 0.5, 0, 0], ["Y", "9d", 0.5, 0, 0.5], ["As", "3b", 0, 0, 0.5], ["S", "6c", 0, 0, 0.2464], ["S", "18h", 0.1607, 0.8393, 0.5789]], "relaxed_in": "r²SCAN", "starting_structure": "a calculated one from the Alexandria database"}, "ground_state": {"method": "r²SCAN", "program": "dft", "energy_above_hull_meV_per_atom": 72, "magnetic_order": "none"}, "notes_on_the_results": {"notes": ["The crystal is so anisotropic that its polycrystal's shear modulus, and what follows from that, is only a rough guide."]}, "run_times": {"this_property": ["r²SCAN relaxation in a fixed cell for the elastic constants, 5 runs (16 atoms, 196 k-points, 3 steps): 14 to 35 s each on 16 vCPUs (AMD EPYC), summing to 2.0 min."]}}